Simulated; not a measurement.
{"formula": "Au2AlSn", "space_group": "P2_1/m", "property": "electric field gradients and quadrupole couplings", "method": {"name": "r²SCAN", "program": "dft", "known_error": "These runs use's own PAW data, which differ from the ground state's."}, "notes": ["The gradients are for atoms at rest. Vzz is the tensor's principal value of largest size. A coupling is the size of eQVzz/h, for the isotope's tabulated quadrupole moment Q (Stone, IAEA, INDC(NDS)-0833, 2021). A site's number counts its element's sites in the structure's order.", "Spin–orbit coupling is left out, which can move the gradients at and beside Au and Sn. In our tests it moved some heavy elements' by next to nothing, and Bi's in Bi₂Se₃ by over half."], "caution": "Some of these results are doubtful; see the notes after them.", "values": {"sites": {"Au1": {"Vzz_1e21_V_per_m2": 8.65, "asymmetry": 0.32, "Vzz_axis": "at 53° to its shortest bond (to Al)", "isotope": "197Au", "quadrupole_coupling_size_MHz": 114, "highest_NQR_line_MHz": 58.2}, "Au2": {"Vzz_1e21_V_per_m2": 7.18, "asymmetry": 0.68, "Vzz_axis": "at 75° to its shortest bond (to Al)", "isotope": "197Au", "quadrupole_coupling_size_MHz": 94.9, "highest_NQR_line_MHz": 51.0}, "Al": {"Vzz_1e21_V_per_m2": -1.5, "asymmetry": 0.89, "isotope": "27Al", "quadrupole_coupling_size_MHz": 5.32, "highest_NQR_line_MHz": 1.43}, "Sn": {"Vzz_1e21_V_per_m2": 2.89, "asymmetry": 0.81}}}, "structure": {"cell": {"a": 5.486, "b": 4.177, "c": 7.142, "beta": 108.63}, "sites": [["Au", "2e", 0.1808, 0.25, 0.2546], ["Au", "2e", 0.2035, 0.25, 0.8336], ["Al", "2e", 0.6961, 0.25, 0.9277], ["Sn", "2e", 0.7182, 0.25, 0.4289]], "relaxed_in": "r²SCAN", "starting_structure": "a calculated one from the Alexandria database"}, "ground_state": {"method": "r²SCAN", "program": "dft", "energy_above_hull_meV_per_atom": 58, "magnetic_order": "none"}, "notes_on_the_results": {"notes": ["By Löwdin's projections in the DFT code, Au1's d orbitals hold 9.61 electrons, and dxy + dx²−y² − (dxz + dyz)/2 − dz² is −0.02, with z along the axis of Vzz; Au2's d orbitals hold 9.60 electrons, and dxy + dx²−y² − (dxz + dyz)/2 − dz² is −0.02, with z along the axis of Vzz. These counts move charge from anions to cations, so they compare only between sites with like neighbours, and to about 0.03 electron. A positive imbalance makes Vzz more positive, but uneven p orbitals, which aren't counted, often outweigh it.", "The gradient at Au1 and Au2 is less sure than the known error says. Those of linear gold(I) were 11 to 38% too small, and those of square-planar gold(III) up to 1.9 mm/s off, most of all where the measured one is near zero.", "At Al and Sn, a coarser mesh of k-points may change the gradient by up to a quarter, or by 0.04 × 10²¹ V/m² where it is small.", "Where the asymmetry is near 1, Vzz's sign and axis say little."]}, "run_times": {"this_property": ["r²SCAN single point with electric field gradients (8 atoms, 2,496 k-points): 94 s on 16 vCPUs (Intel Xeon).", "r²SCAN single point with electric field gradients on a coarser k-mesh as a check (8 atoms, 1,188 k-points): 97 s on 4 vCPUs (Intel Xeon).", "r²SCAN single point (8 atoms, 560 k-points): 13 s on 16 vCPUs (AMD EPYC).", "Together these used 35 vCPU-minutes."]}}